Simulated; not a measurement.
{"formula": "Ba2ZrSe2S2", "space_group": "I4/mmm", "property": "refractive index and optical absorption", "method": {"name": "r²SCAN+rVV10 by independent particles, moved to HSE06's gap, without excitons, local fields, phonons or spin–orbit coupling", "program": "dft", "known_error": "In our tests on 54 crystals with direct gaps over 1.2 eV, it missed the refractive index measured below the gap by 3% on average, while Abbe numbers were about a quarter too high, and absorption near the edge was often only half the measured."}, "notes": ["The onsets share the error of HSE06's gap. In our tests on 150 semiconductors to which it gave 1 to 4 eV, HSE06 missed the measured gap by 0.3 eV on average, and was up to about 1 eV too narrow in ionic ones."], "caution": "Some of these results are doubtful; see the notes after them.", "structure": {"cell": {"a": 4.973, "c": 16.377}, "sites": [["Ba", "4e", 0, 0, 0.3614], ["Zr", "2a", 0, 0, 0], ["Se", "4e", 0, 0, 0.1654], ["S", "4c", 0, 0.5, 0]], "relaxed_in": "r²SCAN+rVV10", "starting_structure": "a calculated one, made by putting other elements into a structure from the Materials Project or the Crystallography Open Database and relaxing it with the learned potential PET-OMat"}, "values": {"refractive_index_at_long_wavelengths": 2.63, "electronic_permittivity": 6.93, "refractive_index_at_589_nm": 3.18, "refractive_index_at_589_nm_by_polarisation": {"across c": 3.17, "along c": 3.2}, "birefringence_at_long_wavelengths": 0.014, "birefringence_at_589_nm": 0.028, "abbe_number": null, "onset_of_direct_absorption_at_1_per_μm_eV": 2.08, "onset_above_band_gap_eV": 0.94, "onset_of_direct_absorption_at_10_per_μm_eV": 2.39, "direct_absorption_at_589_nm_per_μm": 1.3, "efficiency_of_an_ideal_solar_cell_0.5_μm_thick_by_direct_absorption_percent": 15.8}, "ground_state": {"method": "r²SCAN+rVV10", "program": "dft", "energy_above_hull_meV_per_atom": 0, "magnetic_order": "none"}, "notes_on_the_results": {"notes": ["Every transition is moved up by 0.42 eV, which makes the least direct gap 1.15 eV, as in HSE06. That is also its band gap.", "The transition across r²SCAN+rVV10's least direct gap, at Γ, is forbidden or nearly so: its Kane energy 2|p|²/m is under 0.01 eV. The first transition at that point whose mean Kane energy is 1 eV or more lies 1.05 eV higher.", "Direct absorption that is under 1 per μm, but can still matter in a thick piece, begins at the least direct gap of 1.15 eV.", "Some polarisation reaches 1 per μm at 1.53 eV, but from 1.65 to 2.06 eV none does, and only at 2.16 eV do they all. By axis, it is first reached at 1.53 eV across c and 2.16 eV along c. In between, the strongest absorption falls back to 0.51 per μm, at 2.02 eV.", "Up to 8 eV, the mean ε₂, smoothed, has peaks of 9.1 at 3.2 eV and 8.1 at 6.4 eV.", "Light of 589 nm lies above the direct gap, so the index there is the real part of a complex one, which we haven't tested and which can change fast with the wavelength. The mean index rises by 0.2720 from 656 to 486 nm, for an Abbe number of 8.0, which doesn't count, since the crystal absorbs at or near those wavelengths.", "Sunlight (AM1.5G) offers 42.5 mA/cm² above the band gap of 1.15 eV, of which a film 500 nm thick on a mirror, with no reflection at its front, absorbs 20.5. With only the radiative loss of a perfect absorber with that gap, a film's efficiency would be 15.8%.", "Spin–orbit coupling, which is left out, narrows the band gap by 0.09 eV, and may move the onsets by as much.", "A weaker band lies below the main absorption, and the onset at 1 per μm may be either's.", "The remaining notes are on the crystal's structure and ground state.", "At its size, the gap in r²SCAN+rVV10 is typically 20 to 40% too narrow, by our tests, and can be under half the real one."]}, "run_times": {"this_property": ["HSE06 single point with band energies (7 atoms, 72 k-points, bands at 2 k-points): 21 s on 16 vCPUs (AMD EPYC).", "r²SCAN+rVV10 single point with independent-particle optics, 2 runs (7 atoms, 147 k-points): 14 s (1 k-point for the optics, 27 empty bands) and 93 s (52 empty bands) on 4 vCPUs (AMD EPYC).", "Together these used 13 vCPU-minutes."]}}